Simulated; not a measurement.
{"formula": "Li2O2", "space_group": "P-62m", "property": "orbital make-up of the electronic states", "method": {"name": "r²SCAN, with Löwdin's projections of the states", "program": "our DFT code", "known_error": "In our tests on 61 crystals, our DFT code and VASP agreed within 0.05 eV on a centre and 1 point on a share nine times in ten, but another choice of orbitals often changes a share by 10 to 60% of itself, and typically moves a centre by 0.1 eV, or by 0.3 for an early metal's d and 0.7 for a metal's p."}, "notes": ["Our DFT code projects the states on free atoms' orbitals, made orthogonal by Löwdin's method, and our own script averages over energy, so counts and shares are approximate.", "A shell's centre is the mean energy of the middle 80% of its filled states, over all its element's atoms, and its marks are the means around their 10% and 90% points. Its count includes its share of the bonds, so a formally empty shell has one too.", "What a shell has below the lowest energy that is counted, as in the 2s bands of N, O and F, is left out, so its count can be short.", "Energies are from the valence-band top, and states are counted down to −12 eV. A shell may have gaps between its marks, so its centre is a mean and needn't be a level. Weight in a distant band can pull a mark far out, and the centre too.", "The shares of the highest filled and the lowest empty state are means over any states that are degenerate with them. Those within 0.3 eV can differ, since a flatter band nearby can outweigh that state.", "The rest of the states lies in shells that aren't named, such as most elements' outer s, or in no orbital, as between the atoms. Most metals' empty p shells aren't projected on, so their neighbours' counts and shares take in part of that weight.", "The remaining notes are on the crystal's structure and ground state.", "The gap in r²SCAN is typically 20 to 30% too narrow, by our tests."], "caution": "The crystal's structure or ground state is in some doubt; see the notes after the results.", "values": {"filled_shells": {"O 2p": {"electrons_per_atom": 4.7, "centre_eV": -3.62, "lower_mark_eV": -6.2, "upper_mark_eV": -0.7}}, "shares_within_0.3_eV_of_the_valence_band_top_percent": {"O 2p": 99, "the rest": 1}, "shares_within_0.3_eV_of_the_conduction_band_bottom_percent": {"O 2p": 78, "the rest": 22}, "shares_of_the_highest_filled_state_percent": {"O 2p": 100}, "shares_of_the_lowest_empty_state_percent": {"O 2p": 71, "the rest": 29}}, "structure": {"cell": {"a": 5.306, "c": 3.953}, "sites": [["Li", "3f", 0.311, 0, 0], ["Li", "3g", 0.6449, 0, 0.5], ["O", "2e", 0, 0, 0.3097], ["O", "4h", "1/3", "2/3", 0.1917]], "relaxed_in": "r²SCAN", "starting_structure": "a guess, made by putting other elements into another crystal's structure, and relaxing or resizing it with learned potentials"}, "ground_state": {"method": "r²SCAN", "program": "our DFT code", "energy_above_hull_meV_per_atom": 14, "magnetic_order": "none"}, "notes_on_the_results": {"notes": ["The remaining notes are on the crystal's structure and ground state.", "The crystal lies 14 meV per atom above another structure of this formula, one from the Materials Project in space group P6_3/mmc."]}, "run_times": {"this_property": ["Our DFT code, r²SCAN single point with density of states (12 atoms, 252 k-points, 2,016-point k-mesh for the density of states): 7 s on 16 vCPUs (AMD EPYC)."]}}